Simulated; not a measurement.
{"formula": "Zn5TeSe4", "space_group": "R3m", "property": "infrared spectrum", "method": {"name": "r²SCAN, from the harmonic vibrations at Γ and the Born charges", "program": "dft", "known_error": "In our tests of r²SCAN on 200 measured infrared and Raman lines of 41 crystals, half of the frequencies were within 1.6% and nine in ten within 7%, soft ones worst, but no intensity was compared with a measurement."}, "notes": ["By symmetry, the optical modes are 9A1 + 9E, seen in both Raman and infrared spectra.", "Only a few kinds of bond are examined in naming a mode's motion, so it may also stretch others.", "The lines are at their harmonic, transverse frequencies. Stability away from Γ wasn't calculated. Intensities are areas, averaged over directions and for a mole of the formula as it's written. A relative one has the largest as 100. Brackets give the direction of the field that is absorbed. Only the main shares of the kinetic energy are given.", "The values leave out spin–orbit coupling.", "The remaining notes are on the crystal's structure and ground state.", "With spin–orbit coupling a gap in r²SCAN is usually too narrow, so it needn't be nearer the real one than the gap without."], "caution": "The crystal's structure or ground state is in some doubt; see the notes after the results.", "values": {"infrared_active_lines": 18, "strongest_line_cm-1": 194, "its_intensity_km_per_mol": 682, "total_intensity_km_per_mol": 1693, "highest_polar_longitudinal_frequency_cm-1": 243, "lines": [{"frequency_cm-1": 35, "symmetry": "E (⊥ c)", "relative_intensity": 0, "raman_active": true, "kinetic_energy": "Zn 42%, Te 34%, Se 25%"}, {"frequency_cm-1": 38, "symmetry": "E (⊥ c)", "relative_intensity": 0, "raman_active": true, "kinetic_energy": "Se 49%, Zn 48%"}, {"frequency_cm-1": 50, "symmetry": "E (⊥ c)", "relative_intensity": 0, "raman_active": true, "kinetic_energy": "Zn 49%, Se 40%"}, {"frequency_cm-1": 54, "symmetry": "E (⊥ c)", "relative_intensity": 0, "raman_active": true, "kinetic_energy": "Zn 53%, Se 47%"}, {"frequency_cm-1": 86, "symmetry": "A1 (∥ c)", "relative_intensity": 0, "raman_active": true, "kinetic_energy": "Zn 40%, Te 30%, Se 30%"}, {"frequency_cm-1": 91, "symmetry": "A1 (∥ c)", "relative_intensity": 0, "raman_active": true, "kinetic_energy": "Se 52%, Zn 48%"}, {"frequency_cm-1": 150, "symmetry": "A1 (∥ c)", "relative_intensity": 0, "raman_active": true, "kinetic_energy": "Zn 46%, Se 35%, Te 19%"}, {"frequency_cm-1": 156, "symmetry": "A1 (∥ c)", "relative_intensity": 0, "raman_active": true, "kinetic_energy": "Zn 55%, Se 43%"}, {"frequency_cm-1": 191, "symmetry": "A1 (∥ c)", "relative_intensity": 34, "raman_active": true, "kinetic_energy": "Zn 63%, Te 25%", "motion": "stretches Zn–Te"}, {"frequency_cm-1": 194, "symmetry": "E (⊥ c)", "relative_intensity": 24, "raman_active": true, "kinetic_energy": "Zn 52%, Se 48%", "motion": "stretches Zn–Se"}, {"frequency_cm-1": 194, "symmetry": "E (⊥ c)", "relative_intensity": 100, "raman_active": true, "kinetic_energy": "Zn 53%, Se 46%", "motion": "stretches Zn–Se"}, {"frequency_cm-1": 195, "symmetry": "E (⊥ c)", "relative_intensity": 9, "raman_active": true, "kinetic_energy": "Se 50%, Zn 49%", "motion": "stretches Zn–Se"}, {"frequency_cm-1": 196, "symmetry": "E (⊥ c)", "relative_intensity": 0, "raman_active": true, "kinetic_energy": "Se 52%, Zn 48%", "motion": "stretches Zn–Se"}, {"frequency_cm-1": 199, "symmetry": "E (⊥ c)", "relative_intensity": 32, "raman_active": true, "kinetic_energy": "Zn 64%, Te 34%", "motion": "stretches Zn–Te"}, {"frequency_cm-1": 208, "symmetry": "A1 (∥ c)", "relative_intensity": 46, "raman_active": true, "kinetic_energy": "Zn 54%, Se 43%", "motion": "stretches Zn–Se"}, {"frequency_cm-1": 220, "symmetry": "A1 (∥ c)", "relative_intensity": 2, "raman_active": true, "kinetic_energy": "Se 55%, Zn 45%", "motion": "stretches Zn–Se"}, {"frequency_cm-1": 232, "symmetry": "A1 (∥ c)", "relative_intensity": 0, "raman_active": true, "kinetic_energy": "Zn 52%, Se 46%", "motion": "stretches Zn–Se"}, {"frequency_cm-1": 239, "symmetry": "A1 (∥ c)", "relative_intensity": 0, "raman_active": true, "kinetic_energy": "Zn 54%, Se 45%", "motion": "stretches Zn–Se"}]}, "structure": {"cell": {"a": 4.072, "c": 49.845}, "sites": [["Zn", "3a", 0, 0, 0], ["Zn", "3a", 0, 0, 0.1946], ["Zn", "3a", 0, 0, 0.398], ["Zn", "3a", 0, 0, 0.593], ["Zn", "3a", 0, 0, 0.7963], ["Te", "3a", 0, 0, 0.6459], ["Se", "3a", 0, 0, 0.049], ["Se", "3a", 0, 0, 0.2439], ["Se", "3a", 0, 0, 0.4473], ["Se", "3a", 0, 0, 0.8456]], "relaxed_in": "r²SCAN", "starting_structure": "a calculated one from the Alexandria database"}, "ground_state": {"method": "r²SCAN", "program": "dft", "energy_above_hull_meV_per_atom": 20, "magnetic_order": "none"}, "notes_on_the_results": {"notes": ["The Born charges, as means over directions and each element's atoms, are 2.06 for Zn, −1.75 for Te and −2.13 for Se.", "The remaining notes are on the crystal's structure and ground state.", "Without spin–orbit coupling, a narrow gap in r²SCAN of a compound of Sb, Te, Hg or Tl can be too wide as well as too narrow."]}, "run_times": {"this_property": ["r²SCAN DFPT Γ-point phonons, permittivity and Born charges with their ground state (10 atoms, 121 k-points, 289-point k-mesh for the density and further k-points of its own for the field's response): 2.3 min on 16 vCPUs (AMD EPYC)."]}}